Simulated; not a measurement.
{"formula": "Cs2NpBr6", "space_group": "Fm-3m", "property": "band gap", "method": {"name": "HSE06, without phonons or spin–orbit coupling", "program": "dft", "known_error": "We have no test on such magnets, and in our tests on four magnetic dioxides of actinides HSE06 missed the measured gap by 0.3 eV on average."}, "notes": ["Whether the gap is direct is judged in the zone of the magnetic cell, which is twice as large as the crystal's primitive cell and folds its bands.", "Spin–orbit coupling, which is left out, splits a partly filled f shell, and may change this gap markedly.", "The remaining notes are on the crystal's structure and ground state.", "A partly filled 5f shell has several states in r²SCAN, and a calculation can end in one that is up to 0.1 eV per atom above the lowest, with another gap and another ranking of the magnetic orders. An order of the 5f electrons can distort a crystal far more here than it really does: in our tests it strained a cubic one by 3.5%.", "The ground state's moments on neptunium are the spins alone, without the orbital moments that spin–orbit coupling brings. The real moments on neptunium, and their order, may be quite different, or they may vanish.", "r²SCAN puts the filled 5f levels of neptunium too high and the empty ones too low, so the real gap may be much wider than r²SCAN's, as it was by 1.5 to 2 eV in our tests of three dioxides.", "r²SCAN+rVV10 can choose the wrong magnetic order, or give one to a crystal that really has none."], "structure": {"cell": {"a": 10.974}, "sites": [["Cs", "8c", 0.25, 0.25, 0.25], ["Np", "4a", 0, 0, 0], ["Br", "24e", 0.2512, 0, 0]], "relaxed_in": "r²SCAN+rVV10", "starting_structure": "a calculated one from the Materials Project"}, "values": {"band_gap_eV": 3.24, "gap_type": "indirect", "least_direct_gap_eV": 3.29, "band_gap_with_spin_orbit_eV": null}, "ground_state": {"method": "r²SCAN+rVV10", "program": "dft", "energy_above_hull_meV_per_atom": 0, "band_gap_eV": 1.73, "band_gap_with_spin_orbit_eV": 1.55, "magnetic_order": "antiferromagnetic"}, "notes_on_the_results": {"notes": ["HSE06 with spin–orbit coupling isn't set up here for magnets. The change that the coupling makes in r²SCAN+rVV10 would leave a gap of 3.06 eV, but what it does to this partly filled shell there needn't hold in HSE06.", "The remaining notes are on the crystal's structure and ground state.", "The crystal's relaxation began in space group I4/mmm with 9 atoms in the primitive cell, and ended within 0.03 Å of the higher symmetry of space group Fm-3m.", "The spins lie 7.8 Å or more apart and hardly couple, so they would be paramagnetic at all but the lowest temperatures."]}, "run_times": {"this_property": ["HSE06 single point with band energies, 2 runs (18 atoms, 18 k-points, bands at 5 k-points, spin-polarised): 4.2 to 4.3 min each on 32 vCPUs (AMD EPYC).", "PBEsol+U single point, 2 runs (18 atoms, 4 k-points, spin-polarised): 11 to 12 s each on 4 vCPUs (AMD EPYC).", "PBEsol+U search for the lowest filling of the orbitals (18 atoms, 4 k-points, spin-polarised, light settings): 2.0 min on 4 vCPUs (AMD EPYC).", "Together these used 4.7 vCPU-hours."]}}